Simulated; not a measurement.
{"formula": "Sc2CoPt", "space_group": "P4/mmm", "property": "orbital make-up of the electronic states", "method": {"name": "r²SCAN, with Löwdin's projections of the states", "program": "our DFT code", "known_error": "In our tests on 61 crystals, our DFT code and VASP agreed within 0.05 eV on a centre and 1 point on a share nine times in ten, but another choice of orbitals often changes a share by 10 to 60% of itself, and typically moves a centre by 0.1 eV, or by 0.3 for an early metal's d and 0.7 for a metal's p."}, "notes": ["Our DFT code projects the states on free atoms' orbitals, made orthogonal by Löwdin's method, and our own script averages over energy, so counts and shares are approximate.", "A shell's centre is the mean energy of the middle 80% of its filled states, over all its element's atoms, and its marks are the means around their 10% and 90% points. Its count includes its share of the bonds, so a formally empty shell has one too.", "Energies are from the Fermi level, and states are counted down to −12 eV, or −17 for Sc 3d. A shell may have gaps between its marks, so its centre is a mean and needn't be a level. Weight in a distant band can pull a mark far out, and the centre too.", "Densities of states are of both spins, and are converged to about 5%, except beside narrow peaks and in dips. Those at the Fermi level are averaged over about 0.1 eV, so beside a steep edge they take in its tail.", "The rest of the states lies in shells that aren't named, such as most elements' outer s, or in no orbital, as between the atoms. Most metals' empty p shells aren't projected on, so their neighbours' counts and shares take in part of that weight.", "The d shell of Sc is wide enough to take in part of the neighbours' states, so its weight in the filled states and at the Fermi level can be too high.", "These states are calculated without spin–orbit coupling, which would split Pt 5d.", "The remaining notes are on the crystal's structure and ground state.", "r²SCAN can give a metal moments that are too large, or that the real one lacks, and can choose the wrong order."], "structure": {"cell": {"a": 4.524, "c": 3.285}, "sites": [["Sc", "2e", 0, 0.5, 0.5], ["Co", "1a", 0, 0, 0], ["Pt", "1c", 0.5, 0.5, 0]], "relaxed_in": "r²SCAN", "starting_structure": "a calculated one from the Alexandria database"}, "values": {"filled_shells": {"Sc 3d": {"electrons_per_atom": 1.9, "centre_eV": -2.36, "lower_mark_eV": -4.7, "upper_mark_eV": -0.5}, "Co 3d": {"electrons_per_atom": 7.8, "centre_eV": -1.97, "lower_mark_eV": -3.3, "upper_mark_eV": -1.0}, "Pt 5d": {"electrons_per_atom": 9.0, "centre_eV": -4.02, "lower_mark_eV": -4.8, "upper_mark_eV": -2.7}}, "states_at_the_fermi_level_per_eV_per_atom": 0.35, "mean_states_per_eV_per_atom_in_ranges_from_the_fermi_level": {"−1.5 to 0 eV": 0.87, "−0.3 to 0 eV": 0.36, "0 to 0.3 eV": 0.36, "0 to 1.5 eV": 0.67}, "shares_at_the_fermi_level_percent": {"Sc 3d": 48, "Pt 5d": 9, "Co 3d": 7, "the rest": 36}, "states_at_the_fermi_level_per_eV_per_atom_of_its_element": {"Sc 3d": 0.33, "Co 3d": 0.1, "Pt 5d": 0.12}}, "ground_state": {"method": "r²SCAN", "program": "our DFT code", "energy_above_hull_meV_per_atom": 0, "magnetic_order": "ferromagnetic"}, "notes_on_the_results": {"notes": ["Within 1.5 eV of the Fermi level the density of states, per eV and atom and averaged over about 0.1 eV, is highest (1.56) at −1.00 eV. It stays above half of that from −2.53 to −0.83 eV, which reaches beyond those 1.5 eV. Within 1.5 eV of the Fermi level it is lowest (0.35) at the Fermi level."]}, "run_times": {"this_property": ["Our DFT code, r²SCAN single point with density of states (4 atoms, 704 k-points, 4,500-point k-mesh for the density of states, spin-polarised): 91 s on 4 vCPUs (Intel Xeon)."]}}